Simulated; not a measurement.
{"property": "binding energies and charge levels of a defect pair", "host": "hafnon, HfSiO₄", "formula": "HfSiO4", "space_group": "I4_1/amd", "defect": "Al on a site of Si next to B on a site of Si", "symbol": "Al_Si–B_Si", "method": "The defects' values and the gaps are calculated by DFT, and not measured. The main ones are the hybrid HSE06's, with PBE0's and r²SCAN's beside them where those were obtained. The program is the DFT code, a plane-wave PAW code, at 420 eV, with one mean-value k-point in each supercell. In every functional the cell is held at r²SCAN's lattice, and the host's sites and the distances between them are r²SCAN's. At each charge r²SCAN relaxed many starts in the small cell (sites, bonds made or broken, spins and random moves), and the best of those in the main cell. HSE06 then relaxed the best few at the charges that might be stable, with further starts where a carrier might settle on one atom. PBE0, whose gap is wider, relaxed HSE06's lowest states again. Charged cells have Kumagai and Oba's correction (Phys. Rev. B 89, 195205), by our own code, with the static permittivity. Band edges are the perfect crystal's in the same functional, a hybrid's from a coarse mesh plus r²SCAN's change to a fine one, and they aren't shifted to the measured gap. As a check of the size, r²SCAN's lowest structures were relaxed again in the large cell. There is no spin–orbit coupling, dispersion term or vibrational energy. Each run's spin is collinear and fixed. Open shells with no net spin were tried only on dangling bonds in a covalent crystal, or where some moments had turned over by themselves. Holes on separate anions were mostly tried only with parallel spins, so their net spin is undecided.", "known_error": "Against 60 measured levels of pairs, most of them in Si and none a deep one in an oxide, this method's HSE06 missed by 0.09 eV on average and by at most 0.42, so close levels or spins may be in the wrong order, and 14 of the 60 came out metastable or at or beyond a band's edge. Against 18 measured binding energies HSE06 missed by 0.21 eV on average and by at most 0.74, nearly always binding too strongly. Other functionals' values weren't checked against measurements. Levels in wide-gap oxides and nitrides are probably less sure, since they move with the share of exact exchange. The large cell moved about 95% of r²SCAN's levels and bindings by 0.09 eV or less, though it tends to move a layered host's further. Searching 61 defects again, with three times the random moves, found a lower state in HSE06 for 5 of them, by 0.2 to 0.5 eV, and at 7 of 183 stable charges.", "definitions": "The two parts are nearest neighbours of their kinds of site, and an interstitial lies beside its partner or on an atom beside it. A binding energy is the separate parts' energy less the pair's, so it's positive where they attract. At a fixed charge the parts share it in the cheapest way that their counted states allow, which may leave a hole (h⁺) or an electron (e⁻) to the crystal. At a given Fermi level each has its own stable charge, and electrons come and go at that level. A neutral defect is the lowest of its neutral state and its charged ones with their carriers given to the crystal, at the band's edge or self-trapped. Each charge has the lowest sites, shape and spin that were found for it, so a level may join states on unlike sites. Levels are thermodynamic. Stable charges, structures and unlabelled values are HSE06's. A level at or just beyond an edge is of a localised state, and may lie inside the real gap, above all where HSE06's is too narrow. Another functional's values are for the same charges, from its own valence band, and may lie outside its own gap. They're left out where no such state was obtained in it, or its lowest isn't counted. A state isn't counted if a carrier has over 30% of its weight spread on the far half of the atoms, so shallow, hydrogen-like levels are missing, and such a donor or acceptor shows as charged across the gap. Nor is one in which the host breaks down at an extreme charge, by joining its anions with more holes than the parts bring or by further atoms leaving their sites, though most that have a milder charge's shape do count, as do most pairs with v_O at +2. Such states weren't searched in full. A state's energy is its cell's less the perfect cell's, with its electrons exchanged at the valence band's top and no reservoir for its atoms. Its nearest atoms are in Å from its middle. An atom's moment is the spin in its share of the cell, which can be a neighbour's dangling bond's. A small v is a vacancy.", "notes_with_values_in_HSE06_unless_they_name_another_method": ["Some of these results are doubtful; see the notes after them."], "band_gap_eV": {"HSE06": 7.24, "PBE0": 8.02, "r2SCAN": 6.0}, "binding_energies": {"at_fixed_charge": [{"reaction": "Al_Si(0) + B_Si(+1) → Al_Si–B_Si(+1)", "binding_eV": {"HSE06": 0.53, "PBE0": 0.52, "r2SCAN": 0.04, "r2SCAN_in_the_large_cell": 0.05}}, {"reaction": "Al_Si(-1) + B_Si(+1) → Al_Si–B_Si(0)", "binding_eV": {"HSE06": 0.72, "PBE0": 0.71, "r2SCAN": 0.3, "r2SCAN_in_the_large_cell": 0.3}}, {"reaction": "Al_Si(-1) + B_Si(0) → Al_Si–B_Si(-1)", "binding_eV": {"HSE06": 0.03, "PBE0": 0.03, "r2SCAN": 0.01, "r2SCAN_in_the_large_cell": 0.0}}, {"reaction": "Al_Si(-1) + B_Si(-1) → Al_Si–B_Si(-2)", "binding_eV": {"HSE06": -0.26, "PBE0": -0.26, "r2SCAN": -0.26, "r2SCAN_in_the_large_cell": -0.28}}], "by_fermi_level_in_HSE06": [{"fermi_level": "the valence band's top", "reaction": "Al_Si(+1) + B_Si(+1) + e⁻ → Al_Si–B_Si(+1)", "doubt": "Undecided, since in HSE06 it would move by -2.2 eV with the rearranged states that aren't counted.", "binding_eV": {"HSE06": 0.34}}, {"fermi_level": "mid-gap", "reaction": "Al_Si(-1) + B_Si(-1) → Al_Si–B_Si(-2)", "binding_eV": {"HSE06": -0.26}}, {"fermi_level": "the conduction band's bottom", "reaction": "Al_Si(-1) + B_Si(-1) → Al_Si–B_Si(-2)", "binding_eV": {"HSE06": -0.26}}], "between_neutral_defects_in_HSE06": {"binding_eV": {"HSE06": 0.73}, "with_their_carriers_in_the_crystal": []}}, "stable_charges_in_HSE06": [1, 0, -1, -2], "charge_transition_levels": [{"transition": "(+1/0)", "above_valence_band_eV": {"HSE06": 0.45, "PBE0": 0.84, "r2SCAN": -0.11, "r2SCAN_in_the_large_cell": -0.08}, "below_conduction_band_in_HSE06_eV": 6.79}, {"transition": "(0/-1)", "above_valence_band_eV": {"HSE06": 1.34, "PBE0": 1.72, "r2SCAN": 0.21, "r2SCAN_in_the_large_cell": 0.21}, "below_conduction_band_in_HSE06_eV": 5.9}, {"transition": "(-1/-2)", "above_valence_band_eV": {"HSE06": 1.44, "PBE0": 1.84, "r2SCAN": 0.79, "r2SCAN_in_the_large_cell": 0.8}, "below_conduction_band_in_HSE06_eV": 5.8}], "parts_alone": {"Al_Si": {"stable_charges_in_HSE06": [1, 0, -1], "charge_transition_levels": [{"transition": "(+1/0)", "above_valence_band_eV": {"HSE06": 0.19, "PBE0": 0.58}, "below_conduction_band_in_HSE06_eV": 7.05}, {"transition": "(0/-1)", "above_valence_band_eV": {"HSE06": 0.64, "PBE0": 1.03, "r2SCAN": 0.15, "r2SCAN_in_the_large_cell": 0.17}, "below_conduction_band_in_HSE06_eV": 6.6}]}, "B_Si": {"stable_charges_in_HSE06": [1, 0, -1], "charge_transition_levels": [{"transition": "(+1/0)", "above_valence_band_eV": {"HSE06": 0.65, "PBE0": 1.03, "r2SCAN": -0.08, "r2SCAN_in_the_large_cell": -0.09}, "below_conduction_band_in_HSE06_eV": 6.59}, {"transition": "(0/-1)", "above_valence_band_eV": {"HSE06": 1.15, "PBE0": 1.55, "r2SCAN": 0.52, "r2SCAN_in_the_large_cell": 0.52}, "below_conduction_band_in_HSE06_eV": 6.09}]}}, "states": [{"method": "HSE06", "charge": 2, "stable_for_fermi_levels_eV": null, "net_spin_μB": 4, "structure": "One Al lies on a 4-fold site of Si, with 4 O at 1.69 to 1.76 Å. One B lies on a 4-fold site of Si, with 4 O at 1.40 to 1.50 Å. Those two atoms are 3.42 Å apart. Of the host's other atoms, these have drawn apart: O–Hf from 2.26 to 2.96 Å. Its largest moments, in μB, are 0.80 on O, 0.80 on O, 0.67 on O, 0.64 on O, 0.62 on O and 0.23 on O.", "energy_eV": {"HSE06": 585.716}, "of_which_Kumagai_Oba_correction_eV": 0.384}, {"method": "HSE06", "charge": 1, "stable_for_fermi_levels_eV": [0.0, 0.45], "net_spin_μB": 1, "structure": "One Al lies on a 4-fold site of Si, with 4 O at 1.69 to 1.83 Å. One B lies 0.38 Å from a 4-fold site of Si, with 4 O at 1.38 to 1.52 Å. Those two atoms are 3.30 Å apart. Of the host's other atoms, these have drawn together: O–O from 2.43 to 1.50 Å. Its largest moments, in μB, are 0.86 on O.", "energy_eV": {"HSE06": 585.38}, "of_which_Kumagai_Oba_correction_eV": 0.053, "nearest_atoms": ["Al 0.00 -1.56 0.53", "B 0.00 1.56 -0.53", "O 1.14 1.52 0.24", "O -1.14 1.52 0.24", "O 0.00 2.36 -1.81", "O 0.00 0.86 -1.88", "O 0.00 -0.51 1.85", "O -1.23 -1.67 -0.64", "O 1.24 -1.68 -0.64", "O 0.00 -3.01 1.64", "Hf 0.00 1.53 2.15", "Hf 0.00 -1.92 -2.40"], "next_state_found": {"method": "HSE06", "higher_by_eV": {"HSE06": 0.46}, "net_spin_μB": 3, "structure": "One Al lies on a 4-fold site of Si, with 4 O at 1.69 to 1.81 Å. One B lies on a 4-fold site of Si, with 4 O at 1.41 to 1.54 Å. Those two atoms are 3.65 Å apart. Its largest moments, in μB, are 0.83 on O, 0.83 on O, 0.82 on O, 0.14 on O and 0.13 on O."}}, {"method": "HSE06", "charge": 0, "stable_for_fermi_levels_eV": [0.45, 1.34], "net_spin_μB": 0, "structure": "One Al lies on a 4-fold site of Si, with 4 O at 1.72 to 1.73 Å. One B lies 0.37 Å from a 4-fold site of Si, with 4 O at 1.38 to 1.52 Å. Those two atoms are 3.46 Å apart. Of the host's other atoms, these have drawn together: O–O from 2.43 to 1.50 Å.", "energy_eV": {"HSE06": 585.832}, "of_which_Kumagai_Oba_correction_eV": 0, "nearest_atoms": ["Al 0.00 -1.64 0.56", "B 0.00 1.64 -0.56", "O -1.15 1.62 0.21", "O 1.14 1.62 0.21", "O 0.00 0.93 -1.90", "O 0.00 2.42 -1.86", "O 0.00 -0.42 1.77", "O 0.01 -2.92 1.72", "O -1.23 -1.61 -0.66", "O 1.23 -1.61 -0.66", "Hf 0.00 1.59 2.11"], "next_state_found": {"method": "HSE06", "higher_by_eV": {"HSE06": 0.05}, "net_spin_μB": 0, "structure": "One O lies 0.93 Å from a 4-fold site of Si, with 1 B at 1.40 Å and 1 O at 1.41 Å. One Al lies on a 4-fold site of Si, with 4 O at 1.72 to 1.74 Å. One B lies 0.49 Å from a 4-fold site of Si, with 3 O at 1.35 to 1.40 Å. A 3-fold site of O is empty, 1.48 Å from the O, 3.28 Å from the Al and 1.92 Å from the B."}}, {"method": "HSE06", "charge": -1, "stable_for_fermi_levels_eV": [1.34, 1.44], "net_spin_μB": 1, "structure": "One Al lies on a 4-fold site of Si, with 4 O at 1.72 to 1.73 Å. One B lies on a 4-fold site of Si, with 4 O at 1.45 to 1.62 Å. Those two atoms are 3.72 Å apart. Its largest moments, in μB, are 0.84 on O.", "energy_eV": {"HSE06": 587.171}, "of_which_Kumagai_Oba_correction_eV": 0.184, "nearest_atoms": ["Al 0.00 -1.72 0.69", "B 0.00 1.72 -0.69", "O 1.14 1.62 0.19", "O -1.14 1.62 0.19", "O 0.00 2.72 -1.77", "O 0.00 0.43 -1.67", "O 0.00 -0.47 1.87", "O 1.25 -1.75 -0.49", "O -1.25 -1.75 -0.50", "O 0.00 -2.98 1.88", "Hf 0.00 1.53 2.13", "Hf 0.00 -1.80 -2.25"], "next_state_found": {"method": "HSE06", "higher_by_eV": {"HSE06": 0.08}, "net_spin_μB": 1, "structure": "One Al lies on a 4-fold site of Si, with 4 O at 1.72 Å. One B lies on a 4-fold site of Si, with 4 O at 1.45 to 1.64 Å. Those two atoms are 3.43 Å apart. Its largest moments, in μB, are 0.85 on O."}}, {"method": "HSE06", "charge": -2, "stable_for_fermi_levels_eV": [1.44, 7.24], "net_spin_μB": 0, "structure": "One Al lies on a 4-fold site of Si, with 4 O at 1.72 to 1.73 Å. One B lies on a 4-fold site of Si, with 4 O at 1.50 to 1.51 Å. Those two atoms are 3.62 Å apart.", "energy_eV": {"HSE06": 588.614}, "of_which_Kumagai_Oba_correction_eV": 0.624, "nearest_atoms": ["Al 0.00 -1.65 0.74", "B 0.00 1.65 -0.74", "O 0.00 0.52 -1.74", "O 1.14 1.64 0.23", "O -1.14 1.64 0.23", "O 0.00 2.80 -1.72", "O 0.00 -0.41 1.93", "O 1.26 -1.66 -0.43", "O -1.26 -1.66 -0.43", "O 0.00 -2.91 1.93", "Hf 0.00 1.64 -3.59", "Hf 0.00 1.61 2.12", "Hf 0.00 -1.56 -2.18", "Hf 0.00 -1.63 3.71"]}, {"method": "HSE06", "charge": -3, "stable_for_fermi_levels_eV": null, "net_spin_μB": 1, "structure": "One Al lies on a 4-fold site of Si, with 4 O at 1.72 to 1.74 Å. One B lies 0.91 Å from a 4-fold site of Si, with 3 O at 1.43 to 1.45 Å. Those two atoms are 4.21 Å apart. Its largest moments, in μB, are 0.38 on B and 0.17 on Si.", "energy_eV": {"HSE06": 597.025}, "of_which_Kumagai_Oba_correction_eV": 1.294}, {"method": "HSE06", "charge": -4, "stable_for_fermi_levels_eV": null, "net_spin_μB": 0, "structure": "One Al lies on a 4-fold site of Si, with 4 O at 1.72 to 1.74 Å. One B lies between the sites, with 3 O at 1.48 to 1.54 Å and 1 Si at 2.06 Å. A 4-fold site of Si is empty, 3.58 Å from the Al and 1.14 Å from the B. Those two atoms are 4.41 Å apart.", "energy_eV": {"HSE06": 603.405}, "of_which_Kumagai_Oba_correction_eV": 2.214}, {"method": "HSE06", "charge": -5, "stable_for_fermi_levels_eV": null, "net_spin_μB": 1, "structure": "One Al lies on a 4-fold site of Si, with 4 O at 1.72 to 1.74 Å. One B lies between the sites, with 2 O at 1.41 to 1.42 Å and 1 Si at 2.04 Å. A 4-fold site of Si is empty, 3.58 Å from the Al and 1.57 Å from the B. Those two atoms are 4.81 Å apart. Its largest moments, in μB, are 0.41 on Hf and 0.21 on B.", "energy_eV": {"HSE06": 611.787}, "of_which_Kumagai_Oba_correction_eV": 3.355}, {"method": "HSE06", "charge": -6, "stable_for_fermi_levels_eV": null, "net_spin_μB": 0, "structure": "One Al lies between the sites, with 6 O at 1.85 to 1.97 Å. One B lies between the sites, with 2 O at 1.52 to 1.53 Å, 1 Si at 2.07 Å and 1 Hf at 2.56 Å. A 4-fold site of Si is empty, 1.85 Å from the Al and 1.67 Å from the B. A 4-fold site of Si is empty, 1.77 Å from the Al and 4.77 Å from the B. The two empty sites are 3.61 Å apart. Those two atoms are 3.15 Å apart.", "energy_eV": {"HSE06": 619.157}, "of_which_Kumagai_Oba_correction_eV": 4.607}], "search": {"charges_tried": [-6, -5, -4, -3, -2, -1, 0, 1, 2], "r2SCAN_relaxations_in_the_small_cell": 459, "r2SCAN_relaxations_in_the_main_cell": 63, "HSE06_relaxations": 53}, "host_crystal": {"lattice": "relaxed in r²SCAN", "primitive_cell_Å": ["3.2908 3.2908 2.9857", "-3.2908 -3.2908 2.9857", "3.2908 -3.2908 -2.9857"], "atoms_Å": ["Hf 0.0000 -1.6454 0.7464", "Hf 3.2908 -1.6454 2.2393", "Si 3.2908 -1.6454 -0.7464", "Si 0.0000 -1.6454 3.7321", "O 3.2908 -2.8605 -1.8219", "O 0.0000 -0.4302 4.8076", "O 1.2151 -1.6454 2.6566", "O 2.0756 -1.6454 0.3291", "O 0.0000 -3.7210 1.1637", "O 3.2908 0.4302 1.8219", "O -1.2151 -1.6454 2.6566", "O 4.5059 -1.6454 0.3291"], "static_permittivity_in_r2SCAN_xx_yy_zz": [11.6, 11.6, 11.6], "supercells": {"small": {"atoms": 96, "nearest_image_Å": 11.1}, "main": {"atoms": 180, "nearest_image_Å": 13.7, "matrix": [[3, 1, 1], [-1, 0, 2], [-2, -3, -2]], "k_point": [0.23, -0.23, 0.25]}, "large": {"atoms": 360, "nearest_image_Å": 15.9}}}, "notes_on_the_results": {"notes_with_values_in_HSE06_unless_they_name_another_method": ["Al_Si–B_Si(+1) has more bonds between the host's anions than at -2, so its further holes may be held by the rearranged host as much as by the defect.", "In r²SCAN, at some Fermi levels, the atoms of Al_Si–B_Si are lower as another defect of charge +2, which isn't counted. There: One O lies 0.79 Å from a 4-fold site of Si, with 1 O at 1.27 Å. One Al lies on a 4-fold site of Si, with 4 O at 1.71 to 1.80 Å. One B lies between the sites, with 4 O at 1.40 to 1.60 Å. A 3-fold site of O is empty, 1.48 Å from the O, 5.15 Å from the Al and 3.04 Å from the B.", "Al_Si–B_Si(+1) has a state in which atoms of the host have joined or left their sites to take the further holes, which isn't counted. It would lie under the less positive charges for a Fermi level below 1.23 eV. The state that is given lies 0.78 eV above it.", "Al_Si–B_Si(+2) has a state in which atoms of the host have joined or left their sites to take the further holes, which isn't counted. It would lie under the less positive charges for a Fermi level below 0.52 eV.", "Al_Si(-5) has a state in which atoms of the host have left their sites to take the further electrons, which isn't counted. It would lie under the more positive charges for a Fermi level above 7.18 eV.", "Al_Si(-4) has a state in which atoms of the host have left their sites to take the further electrons, which isn't counted. It would lie under the more positive charges for a Fermi level above 7.15 eV.", "Al_Si(+2) has a state in which atoms of the host have joined or left their sites to take the further holes, which isn't counted. It would lie under the less positive charges for a Fermi level below 0.84 eV.", "As the cell gives it, B_Si would also take the charge -3 within 0.3 eV of the conduction band. That isn't counted, as those electrons may be the host's own, and so may those of any level as near to that band.", "B_Si(+2) has a state in which atoms of the host have joined or left their sites to take the further holes, which isn't counted. It would lie under the less positive charges for a Fermi level below 0.96 eV."]}, "run_times": ["search of many r²SCAN relaxations, four at a time, in the small cell, 11 runs (96 atoms): 973 to 2,650 s each on 16 vCPUs (AMD EPYC).", "r²SCAN relaxation, in the main cell, 64 runs: 76 to 851 s each on 8 vCPUs (AMD EPYC, Intel Xeon).", "HSE06 band edges, in the primitive cell (12 atoms): 20 s on 32 vCPUs (AMD EPYC).", "r²SCAN band edges, in the primitive cell, 2 runs (12 atoms): 6 to 15 s each on 32 vCPUs (AMD EPYC).", "HSE06 relaxation, in the main cell, 54 runs: 7 to 44 s each on one H100.", "r²SCAN relaxation, in the large cell, 6 runs: 5 to 18 s each on one H100.", "PBE0 relaxation, in the main cell, 6 runs: 6 to 14 s each on one H100.", "PBE0 band edges, in the primitive cell (12 atoms): 15 s on 32 vCPUs (AMD EPYC)."]}